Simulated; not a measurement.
{"formula": "Rb2SrCdI6", "space_group": "R-3", "property": "relaxed structure and formation energy", "method": {"name": "r²SCAN+rVV10", "program": "our DFT code"}, "notes": ["A learned potential took the relaxation's first steps, and DFT finished it. No distortion of lower symmetry was looked for, except any that an order of spins or orbitals brings, so the crystal may be unstable against one.", "The values with spin–orbit coupling rest on a further run, with no atom moved. All the others leave it out. In our tests on six compounds, our DFT code and VASP differed by 0.01 eV per atom on average in the coupling's effect on the formation energy.", "The hull is built from a list of measured and predicted phases of these elements, in the same method. Most of those were relaxed by a learned potential and then loosely by DFT, which in a few left the potential's cell as it was.", "The formation energy is relative to bcc Rb, fcc Sr (ferromagnetic in r²SCAN+rVV10, unlike the real metal; the moments lower that metal by about 8 meV per Sr atom), hcp Cd and solid I₂.", "Our list of phases has no other structure of this formula, so none was compared.", "The gap of a halide in r²SCAN+rVV10 is typically 25 to 35% too narrow, by our tests.", "With spin–orbit coupling a gap in r²SCAN+rVV10 is usually too narrow, so it needn't be nearer the real one than the gap without."], "caution": "Some of these results are doubtful; see the notes after them.", "structure": {"cell": {"a": 8.677, "c": 20.217}, "sites": [["Rb", "6c", 0, 0, 0.2674], ["Sr", "3a", 0, 0, 0], ["Cd", "3b", 0, 0, 0.5], ["I", "18f", 0.0196, 0.4245, 0.2492]], "relaxed_in": "r²SCAN+rVV10", "before_relaxation": {"source": "a calculated one from the Alexandria database", "space_group": "R3", "cell": {"a": 8.738, "c": 21.178}, "sites": [["Rb", "3a", 0, 0, 0], ["Rb", "3a", 0, 0, 0.4986], ["Sr", "3a", 0, 0, 0.7263], ["Cd", "3a", 0, 0, 0.2259], ["I", "9b", 0.0104, 0.4227, 0.9694], ["I", "9b", 0.0934, 0.7392, 0.8075]]}}, "values": {"formation_energy_eV_per_atom": -1.448, "energy_above_hull_meV_per_atom": 53, "cohesive_energy_eV_per_atom": 2.81, "band_gap_eV": 2.94, "gap_is_direct": false, "least_direct_gap_eV": 2.99, "density_g_per_cm3": 4.28, "volume_Å3_per_atom": 43.94, "magnetic_order": "none", "formation_energy_with_spin_orbit_eV_per_atom": -1.433, "band_gap_with_spin_orbit_eV": 2.75, "least_direct_gap_with_spin_orbit_eV": 2.75, "dimensions_of_bonding": 3, "is_polar": false, "nearest_neighbours_Å": {"Cd–I": 2.98, "Sr–I": 3.24, "Rb–I": 3.62}, "neighbours": {"Rb": "6 I (3 at 3.62 and 3 at 3.91 Å) [3 more I at 4.62 Å]", "Sr": "6 I at 3.24 Å [SrI₆ octahedron, angles 85 to 95°]", "Cd": "6 I at 2.98 Å [CdI₆ octahedron]", "I": "1 Cd at 2.98 Å, 1 Sr at 3.24 Å and 2 Rb at 3.62 and 3.91 Å"}, "lowest_mixture_of_other_formulas": [{"formula": "RbCdI3", "space_group": "Pnma", "share_of_atoms": 0.417, "formation_energy_eV_per_atom": -1.129, "structure_is_by_analogy": true}, {"formula": "RbSr2I5", "space_group": "P2_1/c", "share_of_atoms": 0.4, "formation_energy_eV_per_atom": -1.914, "structure_is_from": "the Materials Project"}, {"formula": "Rb4CdI6", "space_group": "R-3c", "share_of_atoms": 0.183, "formation_energy_eV_per_atom": -1.447, "structure_is_by_analogy": true}], "energy_above_that_mixture_meV_per_atom": 53}, "notes_on_the_results": {"notes": ["The crystal's relaxation moved far from the starting structure.", "The crystal's relaxation began in space group R3 with 10 atoms in the primitive cell, and ended within 0.03 Å of the higher symmetry of space group R-3.", "Through its 6 I, Sr shares corners with 6 Cd. Through its 6 I, Cd shares corners with 6 Sr. That count leaves out Rb.", "No moments survive from a start with parallel spins.", "The band gap is indirect, from the zone-boundary point k = (0.5, 0, 0.5) to Γ. The least direct gap lies at Γ. Here k is in the reciprocal axes of the conventional cell."], "on_the_method": {"known_error": "On compounds with a large volume per atom in our tests, it missed measured formation enthalpies by 0.06 eV per atom and volumes by 1.7% on average. Its competing phases and elements may have used any of our builds. Put on one zero, their energies agreed within 0.13 meV per atom in nine of ten, but about one magnetic run in fifty ended in another state."}}, "run_times": {"relaxation_and_ground_state": ["The learned potential PET-MAD, first guess at the structure, which DFT may not use (10 atoms): 13 s on 4 vCPUs (AMD EPYC).", "Our DFT code, r²SCAN+rVV10 single point, 2 runs (10 atoms): 9 s (16 k-points) and 19 s (3×3×3 k-mesh, spin-polarised) on 4 vCPUs (Intel Xeon).", "Our DFT code, r²SCAN+rVV10 relaxation, 3 runs (10 atoms): from 11 s (3×3×3 k-mesh, 4 steps) to 18 s (98 k-points, 2 steps) on 16 vCPUs (Intel Xeon), summing to 42 s.", "Our DFT code, r²SCAN+rVV10 single point with band energies (10 atoms, 3×3×3 k-mesh, bands at 44 k-points): 14 s on 16 vCPUs (Intel Xeon).", "Our DFT code, r²SCAN+rVV10 single point with band energies (10 atoms, 3×3×3 k-mesh, bands at 25 k-points): 21 s on 4 vCPUs (Intel Xeon).", "Our DFT code, r²SCAN+rVV10+SOC single point with band energies, 2 runs (10 atoms, 16 k-points): 19 s (bands at 9 k-points) and 25 s (with a search for the band edges over many further k-points) on 16 vCPUs (Intel Xeon).", "Together these used 31 vCPU-minutes."]}}